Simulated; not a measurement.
{"formula": "Rb3Sc2CrTe6", "space_group": "C2/m", "property": "orbital make-up of the electronic states", "method": {"name": "r²SCAN+rVV10, with Löwdin's projections of the states", "program": "our DFT code", "known_error": "In our tests on 61 crystals, our DFT code and VASP agreed within 0.05 eV on a centre and 1 point on a share nine times in ten, but another choice of orbitals often changes a share by 10 to 60% of itself, and typically moves a centre by 0.1 eV, or by 0.3 for an early metal's d and 0.7 for a metal's p."}, "notes": ["Our DFT code projects the states on free atoms' orbitals, made orthogonal by Löwdin's method, and our own script averages over energy, so counts and shares are approximate.", "A shell's centre is the mean energy of the middle 80% of its filled states, over all its element's atoms, and its marks are the means around their 10% and 90% points. Its count includes its share of the bonds, so a formally empty shell has one too.", "Energies are from the valence-band top, and states are counted down to −17 eV. A shell may have gaps between its marks, so its centre is a mean and needn't be a level. Weight in a distant band can pull a mark far out, and the centre too.", "The shares of the highest filled and the lowest empty state are means over any states that are degenerate with them. Those within 0.3 eV can differ, since a flatter band nearby can outweigh that state.", "The rest of the states lies in shells that aren't named, such as most elements' outer s, or in no orbital, as between the atoms. Most metals' empty p shells aren't projected on, so their neighbours' counts and shares take in part of that weight.", "The d shell of Sc is wide enough to take in part of the neighbours' states, so its weight in the filled states can be too high.", "These states are calculated without spin–orbit coupling, which would split Rb 4p and Te 5p.", "The remaining notes are on the crystal's structure and ground state.", "Without a U, the gap in r²SCAN+rVV10 of a compound with moments on an open d shell can be several times too narrow.", "With spin–orbit coupling a gap in r²SCAN+rVV10 is usually too narrow, so it needn't be nearer the real one than the gap without.", "r²SCAN+rVV10 can choose the wrong magnetic order, or give one to a crystal that really has none."], "caution": "The crystal's structure or ground state is in some doubt; see the notes after the results.", "values": {"filled_shells": {"Rb 4p": {"electrons_per_atom": 6.0, "centre_eV": -11.85, "lower_mark_eV": -12.1, "upper_mark_eV": -11.4}, "Sc 3d": {"electrons_per_atom": 1.6, "centre_eV": null, "lower_mark_eV": null, "upper_mark_eV": -1.2}, "Cr 3d": {"electrons_per_atom": 4.8, "centre_eV": -2.14, "lower_mark_eV": -3.5, "upper_mark_eV": -1.3}, "Te 5s": {"electrons_per_atom": 1.8, "centre_eV": -10.59, "lower_mark_eV": -11.5, "upper_mark_eV": -9.8}, "Te 5p": {"electrons_per_atom": 4.8, "centre_eV": -2.2, "lower_mark_eV": -3.6, "upper_mark_eV": -0.9}}, "shares_within_0.3_eV_of_the_valence_band_top_percent": {"Te 5p": 93, "Sc 3d": 3, "Cr 3d": 2, "the rest": 2}, "shares_within_0.3_eV_of_the_conduction_band_bottom_percent": {"Cr 3d": 38, "Te 5p": 37, "Sc 3d": 17, "Te 5s": 3, "the rest": 5}, "shares_of_the_highest_filled_state_percent": {"Te 5p": 98, "the rest": 2}, "shares_of_the_lowest_empty_state_percent": {"Cr 3d": 38, "Te 5p": 32, "Sc 3d": 20, "Te 5s": 3, "the rest": 7}, "other_spins_edge_below_the_valence_band_top_eV": 0.07, "other_spins_edge_above_the_conduction_band_bottom_eV": 0.35, "top_and_bottom_have_opposite_spins": false}, "structure": {"cell": {"a": 7.356, "b": 12.743, "c": 8.709, "beta": 106.39}, "sites": [["Rb", "2a", 0, 0, 0], ["Rb", "4g", 0, 0.328, 0], ["Sc", "4h", 0, 0.166, 0.5], ["Cr", "2d", 0, 0.5, 0.5], ["Te", "4i", 0.2429, 0, 0.6881], ["Te", "8j", 0.2218, 0.34, 0.6857]], "relaxed_in": "r²SCAN+rVV10", "starting_structure": "a calculated one from the Alexandria database"}, "ground_state": {"method": "r²SCAN+rVV10", "program": "our DFT code", "energy_above_hull_meV_per_atom": 18, "magnetic_order": "ferromagnetic", "kind_of_order_is_decided_in_this_method": false}, "notes_on_the_results": {"notes": ["Part of Sc 3d lies far down, among the s bands, which pull its lower mark down to −6.7 eV, and can pull its centre too, which comes out at −2.17 eV, so neither is given as a value.", "The highest energy at which Rb 4p holds most of the states is −11.62 eV, with no empty range between that and the next filled states.", "The remaining notes are on the crystal's structure and ground state.", "The magnetic order is undecided, since the lowest states are too close to rank with confidence.", "The gap depends on the order: in r²SCAN+rVV10 and on the same k-points, another state, with opposed spins and no net moment, has a gap that is 0.07 eV wider."]}, "run_times": {"this_property": ["Our DFT code, r²SCAN+rVV10 single point with density of states (12 atoms, 100 k-points, 567-point k-mesh for the density of states, spin-polarised): 97 s on 16 vCPUs (Intel Xeon)."]}}